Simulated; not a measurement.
{"material": "amorphous In₇Se₆₉Te₂₄", "family": "selector and phase-change alloys", "design": {"base": "Se", "second": "Te", "second_percent": 24, "third": "In", "third_percent": 7, "fourth": null, "fourth_percent": 0}, "nominal_atomic_percent": {"In": 7.0, "Se": 69.0, "Te": 24.0}, "method": "A learned potential (a NEP) made 4 melts of about 100 atoms at 1400 K. The DFT code then cooled them on r²SCAN+rVV10's own forces, from 1200 to 300 K at 14 K/ps under 0.3 GPa, at Γ, with large-core PAW datasets, a cutoff of 300 eV, a smearing of 0.15 eV, steps of 10 fs and a loose convergence of the electrons. It then relaxed the atoms and the volume at 0 K, with its usual datasets. The load was chosen to bring six trial glasses near their measured densities when a learned potential cooled them. So fast a quench leaves more disorder than a real glass has, and the composition may really crystallise or unmix. The DFT code calculated the cells in r²SCAN+rVV10 at Γ, without spin. A cell counts as relaxed if no force is over 0.15 eV/Å. A learned potential proposes how the ions follow a strain or a field, and directions in which it slides are pinned. That can leave one cell's modulus a fifth too high. The moduli are Voigt's averages, an upper bound. Neighbours are counted within 0.4 Å of the sum of their covalent radii but not across four-membered rings, and their means are over the atoms. The mean bond length averages each kind of bond's median. The formation energy is from the elements' crystals, in the same build and at the same cutoff but on their own k-meshes, with no correction. The electrons' responses are plain r²SCAN's. ε∞ and the Born charges are by perturbation theory, on a shifted 2×2×2 mesh. The spectrum is the DFT code's, of independent electrons on a 2×2×2 mesh, with the empty bands raised by HSE06's shift. Tauc's line is fitted where α is 100,000 to 400,000 per cm. The index is at 1550 nm, from that spectrum alone. The index leaves out the defects' absorption, below the Tauc gap or under 0.25 eV in r²SCAN. From that cut up to the foot of the range of Tauc's fit, or to 0.2 eV above the cut if that is higher, ε₂ is capped by a curve of Tauc's form, (1 − cut/E)², which is scaled to meet the spectrum there, so that ε₂ falls to zero with no step. That shape is a choice. The index's standard error holds the cut and the cap still. A nearly gapless cell's index can be a fifth from the others'. In plain r²SCAN the mean gap of the cells is 0.92 eV at Γ, but 0.81 eV on the spectrum's mesh, so a gap at Γ can overstate a cell's band gap.", "check_against_measurements": "None of these values has been checked against measurements.", "density_g_per_cm3": {"mean": 4.829, "standard_error": 0.026, "cells": 4}, "youngs_modulus_gpa": null, "refractive_index": {"mean": 3.166, "standard_error": 0.052, "cells": 4}, "static_dielectric_constant": {"mean": 16.81, "standard_error": 0.704, "cells": 4}, "tauc_gap_ev": {"mean": 1.034, "standard_error": 0.035, "cells": 4}, "mean_coordination": {"mean": 2.315, "standard_error": 0.042, "cells": 4}, "mean_bond_length_angstrom": {"mean": 2.546, "standard_error": 0.009, "cells": 4}, "formation_energy_ev_per_atom": {"mean": -0.017, "standard_error": 0.009, "cells": 4}, "reuss_lower_bound_on_youngs_modulus_gpa": null, "neighbours": {"In": {"Se": {"number": 4.107, "median_distance_angstrom": 2.639}, "Te": {"number": 0.143, "median_distance_angstrom": 2.944}}, "Se": {"In": {"number": 0.417, "median_distance_angstrom": 2.639}, "Se": {"number": 1.029, "median_distance_angstrom": 2.361}, "Te": {"number": 0.649, "median_distance_angstrom": 2.583}}, "Te": {"In": {"number": 0.042, "median_distance_angstrom": 2.944}, "Se": {"number": 1.865, "median_distance_angstrom": 2.583}, "Te": {"number": 0.479, "median_distance_angstrom": 2.857}}}, "spectrum": {"note": "Near and below the gap it includes the defect states that so fast a quench leaves. There one cell's transition can dominate, and so coarse a mesh can exaggerate it.", "photon_energy_ev": [0.5, 1.0, 1.5, 2.0, 2.5, 3.0, 3.5, 4.0], "epsilon_2": [0.0, 0.004, 2.416, 6.696, 9.323, 10.854, 10.618, 9.357]}, "each_cells_hse06_gap_between_levels_at_gamma_ev": [1.493, 1.272, 1.299, 1.301], "hse06_shift_of_the_spectrum_ev": 0.447, "each_cells_refractive_index": [3.113, 3.316, 3.114, 3.116], "notes_on_the_results": {"why_null": "Values of youngs_modulus_gpa and reuss_lower_bound_on_youngs_modulus_gpa that aren't known to be sound are left out.", "remarks": ["HSE06's highest filled and lowest empty levels at Γ may be a defect's.", "HSE06's shift is how much further apart it puts the six levels on each side of the gap, on average, than r²SCAN does.", "Tauc's line is fitted to the cells' mean r²SCAN spectrum of independent electrons, raised by HSE06's shift, where α is 100,000 to 400,000 cm⁻¹.", "The cells that have a spectrum have a mean density of 4.829 g/cm³.", "The index depends on the place and the shape of its cut. With a linear ramp from 0.2 eV below the cut to 0.2 eV above it, in place of the cap, it would be 3.166."]}, "run_times": ["melt and quench on a learned NEP in LAMMPS, and an anneal on PET-MAD-S 1.6, of which only 4 hot melts are used here, 6 runs (98 to 102 atoms): 703 to 1,105 s each on 4 vCPUs (AMD EPYC, Intel Xeon).", "r²SCAN+rVV10 dynamics in the DFT code, for one of a quench's four stages, 16 runs (98 to 102 atoms): 197 to 259 s each on one H100.", "r²SCAN+rVV10 relaxation, 4 runs (98 to 102 atoms): 144 to 419 s each on 8 vCPUs (AMD EPYC).", "r²SCAN optical spectrum and HSE06 levels in the DFT code, 4 runs (98 to 102 atoms): 137 to 185 s each on 16 vCPUs (AMD EPYC).", "r²SCAN+rVV10 elastic constants in the DFT code, with the ions' moves proposed by the learned potential PET-MAD-S 1.6, 4 runs (98 to 102 atoms): 251 to 414 s each on 16 vCPUs (AMD EPYC, Intel Xeon).", "r²SCAN response to a field in the DFT code, 4 runs (98 to 102 atoms): 22 to 27 s each on one H100.", "r²SCAN+rVV10 force constants in the DFT code, along moves proposed by the learned potential PET-MAD-S 1.6, 4 runs (98 to 102 atoms): 159 to 769 s each on 16 vCPUs (AMD EPYC, Intel Xeon)."]}